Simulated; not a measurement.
{"formula": "RbH2PO2", "space_group": "Pnma", "property": "point defect", "of": {"defect": "F on O's site"}, "method": {"name": "r²SCAN supercell at one k-point, searched from several starting structures in PBEsol, corrected for its size, and set against HSE06's band edges", "program": "VASP 6.6.1, with our DFT code for the band edges and the permittivity, and pydefect 0.10.1 for the correction"}, "notes": ["Charges from +1 to −1 were calculated, in a supercell of 48 atoms whose images lie 9.9 Å apart. There, at one mean-value k-point, away from Γ, VASP relaxed eleven defect structures with PBEsol, and then, with r²SCAN, the best at each charge that the defect held. A relaxation stops, often at its first step in the second functional, once it is predicted to gain under 4 meV more in the first or 8 meV in the second, and that gain is counted. One that runs out of steps may have up to 50 meV left. The size correction (after Kumagai and Oba) uses a static permittivity of 4.4 to 4.8 by axis.", "The remaining notes are on the crystal's structure and ground state.", "The gap in r²SCAN is typically 20 to 30% too narrow, by our tests."], "caution": "Some of these results are doubtful; see the notes after them.", "values": {"host_band_gap_eV": 6.78, "stable_charges": [1, -1], "transition_levels": [{"charges": "+1/-1", "above_valence_band_eV": 3.88, "below_conduction_band_eV": 2.9}], "formation_energy_with_fermi_level_at_valence_band_top_eV": {"+1": -1.98, "0": 2.05, "-1": 5.79}, "formation_energy_with_fermi_level_in_mid_gap_eV": 1.41, "growth_for_these_energies": {"chemical_potentials_from_elements_at_0_K_eV": {"F": -4.04, "O": -3.41}, "in_equilibrium_with": ["the phases into which the crystal would decompose, in its place", "solid PH₃ from our own calculations", "solid Rb₂HPO₃ (structure by analogy)", "solid RbH₂PO₄ from the Materials Project", "solid RbPO₃ from the Materials Project", "solid Rb₂PO₃F from the Materials Project"]}, "capture_of_a_carrier": {"charge_before": -1, "captures": "hole", "zero_phonon_line_eV": 3.74, "relaxation_energy_eV": 1.68, "mean_phonon_energy_meV": 63, "huang_rhys_factor": null, "classical_barrier_to_nonradiative_capture_eV": 0.63, "emission_peak_if_radiative_eV": 2.05, "emission_width_at_300_K_eV": 0.84}}, "structure": {"cell": {"a": 7.887, "b": 6.444, "c": 7.528}, "sites": [["Rb", "4c", 0.1293, 0.25, 0.1394], ["H", "4c", -0.0177, 0.25, 0.5547], ["H", "4c", 0.2613, 0.25, 0.5509], ["P", "4c", 0.1232, 0.25, 0.6725], ["O", "8d", 0.1251, 0.0492, 0.7746]], "relaxed_in": "r²SCAN", "starting_structure": "a measured one from the Crystallography Open Database"}, "ground_state": {"method": "r²SCAN", "program": "our DFT code", "energy_above_hull_meV_per_atom": 37, "magnetic_order": "none"}, "notes_on_the_results": {"notes": ["Aligned by the mean electrostatic potential, HSE06's valence-band top lies 0.68 eV below r²SCAN's, and its conduction-band bottom 0.31 eV above r²SCAN's, whose gap is 5.79 eV with the supercell's settings. Unless it is said below, a deep level stays put while those edges move, so its depth changes by that edge's shift.", "The level (+1/−1) takes more than one electron at once (negative U), and there the charge 0 lies 0.15 eV higher.", "At a charge of +1, it has 1 P at 1.58 Å, where O had 1 P at 1.51 Å, and lies 0.5 Å off the site. At a charge of −1, it has 1 H at 2.17 Å and 1 Rb at 2.64 Å, where O had 1 P at 1.51 Å (of which 1 P is now 2.92 Å away), and lies 1.1 Å off the site, and one H atom has moved 1.1 Å away from the defect's site.", "By these energies the crystal can't form from H₂ and O₂ at 1000 K and 1 bar (−0.71 eV for H and −1.10 eV for O), so, of the growths that its competing phases allow, the one that needs the least of those gases is taken, whether or not it is the best. These energies put the crystal 37 meV per atom above its competing phases of other formulas, so it is taken as level with them, which narrows the chemical potentials' range or fixes them.", "At a charge of −1 the defect can capture a hole from the valence-band top, which frees 3.74 eV. The atoms then move, by 5.8 amu^½ Å in mass-weighted distance, and give 1.68 eV to phonons, so the emission peaks at 2.05 eV. Of that relaxation, 0.45 eV is the correction for the cell's size, mostly for the ions' polarisation beyond it. The motion and its forces are only those within the cell. By the forces that set off that motion, the phonons' mean energy is 63 meV, and so the Huang–Rhys factor is 27. That makes the band 0.77 eV wide at half its height in the cold, and 0.84 eV at 300 K. The two states' parabolas cross 0.63 eV up, which is the classical barrier to capture without light. Any error in HSE06's gap passes into these energies. This capture is at the level (0/−1), 3.74 eV above the valence-band top and 3.05 eV below the conduction-band bottom. That isn't among the levels above, since the state at a charge of 0 misses being stable by 0.15 eV where it comes nearest. In that state, with one unpaired electron and 82% of the atoms' spin on one P, one F and one O, it has 1 P at 1.87 Å, where O had 1 P at 1.51 Å, and lies 0.3 Å off the site, and one H atom has moved 0.8 Å away from the defect's site. Stiff modes rule the phonons' mean energy, and far softer ones the atoms' motion, so that Huang–Rhys factor can't be trusted. The hole is taken from its band's edge, though by this method it first traps itself in this crystal, by 0.76 eV, which would lower the zero-phonon line by as much. In our tests in GaN, this method's emission peaks were 0.15 to 0.9 eV too low.", "With the Fermi level less than 1.98 eV above the valence-band top, or less than 1.00 eV below the conduction-band bottom, its energy is below zero, so it would form until it had pushed the Fermi level back.", "Only the nearest neighbours are listed, so longer bonds may be left out. HSE06 often makes so wide a gap too narrow, by a few tenths of an eV or, in the widest, by over 2 eV, so levels may lie further from one edge or both than is given, and one just inside the true gap may be missed. The edges' error also passes into the formation energies of charged states, and of those with a shallow or localised carrier."], "on_the_method": {"known_error": "Twenty donors' levels were 0.15 eV from measured ones on average, but the seven deeper than 0.1 eV were 0.4 off and the worst 1.4; formation energies were 0.5 eV off for Schottky and Frenkel pairs, nearly all in halides, and a like calculation of neutral oxygen vacancies was 0.8 eV off."}}, "run_times": {"this_property": ["Our DFT code, r²SCAN single point (24 atoms, 36 k-points): 13 s on 4 vCPUs (Intel Xeon).", "Our DFT code, HSE06 single point with band energies (24 atoms, 3×3×3 k-mesh, bands at 5 k-points): 2.6 min on 16 vCPUs (Intel Xeon).", "Our DFT code, r²SCAN single point with band energies (24 atoms, 54 k-points, bands at 4 k-points): 18 s on 4 vCPUs (Intel Xeon).", "Our DFT code, r²SCAN DFPT Γ-point phonons, permittivity and Born charges with their ground state (24 atoms, 36 k-points, further k-points of its own for the field's response): 31 s on 16 vCPUs (AMD EPYC).", "pydefect, finite-size charge corrections, 11 runs: 2 to 3 s each on 4 vCPUs, summing to 27 s.", "Its runs, timed or not, include those on the perfect crystal, and any on an element, but not those behind its hull of competing phases."]}}